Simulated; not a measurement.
{"series": "Guests making the same hops into vacancies of amorphous WSi₂, in which only the guest changes", "guest": "In", "host": "amorphous WSi₂", "what": "One In atom on a site of W, hopping into a vacancy of that site's element beside it. A real glass needn't diffuse by vacancies, which can close up, above all when it's warm.", "method": "Plane-wave PAW DFT in our DFT code, in neutral cells at the host's own lattice, with a Gaussian smearing of 0.1 eV and no vibrational terms. r²SCAN relaxed the atoms to about 0.025 eV/Å, and ran climbing-image elastic bands to 0.06, at the one k-point (¼, ¼, ¼) and without the program's default test that a top has only one unstable direction. Its energies are single points with a search for lower electronic states, on a shifted 2×2×2 mesh, with a smooth cutoff centred on 510 eV, and are extrapolated to no smearing. PBEsol and RPBE have the same structures, scaled to the host's volume in that functional, with no relaxation or search of their own, so a very low barrier can come out negative. They start from r²SCAN's state, or for a foreign guest from V to Ni afresh, with a moment on it.", "search": "The learned potential PET-MAD-S 1.6 tried 24 random vacancies, each with up to three of its nearest like atoms. 23 stayed open at both ends of a hop with a barrier, and each took its easiest such hop. r²SCAN ran 12 of them for the host's own atom, and these are among those that it confirmed. So they aren't a fair sample of all its sites, and probably favour that atom over a guest. A guest starts from that atom's band. The potential also relaxed three bowed paths for it, and r²SCAN ran the lowest that went another way, if that was about as low. Other neighbours' hops, and the vacancy's way back round the guest, weren't tried.", "definitions": "The substitution energy is that of exchanging a host atom for the guest, with both elements as reservoirs. It and the binding count from any lower state to which the host relaxed once its atom was put back (host_settled_by_eV). A vacancy's formation energy is against its own element too. The binding is positive where the guest makes the vacancy cheaper to form. The barrier is the path's top over its start. The activation over the host's own atom is the guest's barrier, less that atom's on the same hop and less the binding. An element's reference is its crystal, relaxed in each functional: body-centred tetragonal In; body-centred cubic W. A rate is (kT/h) exp(−barrier/kT), with that prefactor assumed, for a guest that is already at the start. It ignores the hop back, and so is no rate of diffusion. Neighbours lie within 0.45 Å of the sum of the two covalent radii. Charges and volumes are Bader's, and are null where the program warned of unstable basins at or beside the guest, and for Be, whose charges proved erratic. Moments are Hirshfeld's, and in a host that is otherwise no magnet a small one on the cell alone may be an artefact. atoms_near lists those within 3.6 Å of the guest, by their x, y and z from it in Å. band is at the one k-point, and gives each image's distance of the guest from its start in Å, and its energy in eV. Of the other bands, an unfinished one was usually stopped as too high, so its top is no saddle, and one to no well ends under 0.05 eV below its top. band's_warnings are the program's own codes. estimated_change_at_a_relaxed_volume_eV comes from the pressures and the bulk modulus, and isn't included in any value.", "lab_check": "This sort of host hasn't been checked. In metallic glasses, changes between guests in the main method's mean activation over the host's own atom missed those in measured activation energies of diffusion by 105% of their size.", "known_errors": "Sites differ, and one guest's barriers in one host scatter by a median 60% of their mean. A missed path leaves a barrier too high. Twice as many bowed paths from another seed moved 48 barriers by a mean of 0.000 eV (0.0% of their mean size). Going from the one k-point to the mesh moved 1309 barriers of voids and vacancies by a mean of 0.05 eV (5% of their mean size), and a 3×3×3 mesh then moved 16 voids' barriers by a mean of 0.02 eV (1% of their mean size). VASP's r²SCAN, on the same structures, differed from 23 barriers by a mean of 0.005 eV (0.5% of their mean size). The test of a top's order left 13 voids' barriers unchanged, 12 of them in metallic glasses. Three more, in trial cells of nitrides, gave no comparison, as the repeat found a lower start. No larger cell was tried.", "the_host": {"cells": "3 periodic cells with no surface, chosen from four or five for a low energy and no strong Bragg peak, though so small a cell can be partly ordered or demixed. Learned potentials quenched them from the melt (NEP89, under 1 GPa, at about 2 and 10 K/ps). The learned PET-MAD-S 1.6 annealed each briefly and kept whichever of 580 or more local disturbances, swaps of unlike atoms among them, lowered it, and r²SCAN relaxed it to about zero stress. Such a glass can still settle further, and a deposited film can be more porous, less pure or crystalline.", "atoms_in_a_cell": {"Si": 72, "W": 36}, "in_r²SCAN_without_spin": {"density_g_cm3": 9.02, "one_cell's_rough_bulk_modulus_GPa": 180, "states_at_the_Fermi_level_per_eV_and_atom": 0.32, "mean_Bader_charges_e": {"Si": -0.1, "W": 0.2}}}, "over_the_hops": {"on_W_sites": {"substitution_energy_eV": {"count": 4, "mean": {"r²SCAN": 2.47, "PBEsol": 2.39, "RPBE": 2.42}, "r²SCAN's_range": [1.24, 3.39], "r²SCAN's_standard_error": 0.46, "methods'_agreement_beyond_0.05_eV": {"on_each_member's_sign": {"agree": 4, "disagree": 0}, "on_each_pair's_order": {"agree": 6, "disagree": 0}}}, "binding_to_the_vacancy_eV": {"count": 2, "mean": {"r²SCAN": 0.64, "PBEsol": 0.42, "RPBE": 0.46}, "r²SCAN's_range": [0.5, 0.78], "r²SCAN's_standard_error": 0.14, "methods'_agreement_beyond_0.05_eV": {"on_each_member's_sign": {"agree": 2, "disagree": 0}, "on_each_pair's_order": {"agree": 0, "disagree": 1}}}, "barrier_eV": {"count": 3, "mean": {"r²SCAN": 0.95, "PBEsol": 0.81, "RPBE": 0.84}, "r²SCAN's_range": [0.68, 1.18], "r²SCAN's_standard_error": 0.14, "methods'_agreement_beyond_0.05_eV": {"on_each_member's_sign": {"agree": 3, "disagree": 0}, "on_each_pair's_order": {"agree": 3, "disagree": 0}}}, "activation_over_the_host's_own_atom_eV": {"count": 1, "mean": {"r²SCAN": -2.42, "PBEsol": -2.29, "RPBE": -2.23}, "methods'_agreement_beyond_0.05_eV": {"on_each_member's_sign": {"agree": 1, "disagree": 0}}}}}, "hops": [{"hop": 1, "cell": 1, "between_sites_of": "W", "no_binding": "Beside the vacancy the guest led to an arrangement that is lower for the host's own atom too, and that gain would count as binding.", "end_over_start_eV": {"r²SCAN": 0.05, "PBEsol": -0.11, "RPBE": 0.01}, "substitution_energy_eV": {"r²SCAN": 3.39, "PBEsol": 3.3, "RPBE": 3.28}, "barrier_of_the_host's_own_atom_eV": {"r²SCAN": 3.1, "PBEsol": 2.87, "RPBE": 2.85}, "vacancy's_formation_energy_with_no_guest_eV": {"PBEsol": 0.67, "RPBE": 0.39}, "log10_of_the_hop's_rate_per_s": {"100 °C": {"r²SCAN": -0.4, "PBEsol": 1.4, "RPBE": -0.2, "spread": 1.8}, "400 °C": {"r²SCAN": 5.8, "PBEsol": 6.8, "RPBE": 5.9, "spread": 1.0}}, "in_r²SCAN": {"with_no_vacancy": {"distance_from_the_site_Å": 0.3, "neighbours": {"Si": {"count": 8, "shortest_Å": 2.6, "mean_Å": 2.73}, "W": {"count": 2, "shortest_Å": 2.96, "mean_Å": 3.13}}, "charge_e": 0.39, "volume_Å³": 16.7, "moment_μB": 0.0}, "at_the_start": {"neighbours": {"Si": {"count": 8, "shortest_Å": 2.63, "mean_Å": 2.77}}, "charge_e": 0.41, "volume_Å³": 18.4, "moment_μB": 0.0, "atoms_near": "Si 2.12 1.02 1.17; Si -1.52 1.63 1.55; Si -0.46 0.39 -2.68; Si 1.05 -2.33 1.01; Si 0.60 2.34 -1.43; Si -2.57 0.56 -1.06; Si -1.70 -1.29 1.87; Si -0.74 -2.60 -0.91; Si 2.52 0.71 -1.73; W -3.11 -1.75 -0.07"}, "at_the_top": {"neighbours": {"Si": {"count": 8, "shortest_Å": 2.61, "mean_Å": 2.75}, "W": {"count": 1, "shortest_Å": 3.37, "mean_Å": 3.37}}, "charge_e": 0.44, "volume_Å³": 18.0, "moment_μB": 0.0}, "moving_most_across_the_top": "Si, 2.6 Å from the guest", "at_the_end": {"neighbours": {"Si": {"count": 5, "shortest_Å": 2.57, "mean_Å": 2.73}, "W": {"count": 1, "shortest_Å": 2.91, "mean_Å": 2.91}}, "charge_e": 0.42, "volume_Å³": 18.7, "moment_μB": 0.0}, "jump_Å": 2.22, "neighbours_left_behind": 6, "other_atoms_that_moved_over_1_Å": ["Si 2.1", "Si 1.5", "Si 1.3", "Si 1.2", "Si 1.1"], "band": [[0.0, 0.0], [0.2, 0.71], [0.2, 0.73], [0.2, 0.7], [0.2, 0.97], [0.4, 0.62], [1.0, 0.37], [1.9, 0.25], [2.1, 0.02], [2.1, 0.28], [2.2, 0.06]], "band's_warnings": ["neb_end_point"], "moved_with_spin": false, "rise_in_the_cell's_pressure_from_start_to_top_GPa": -0.21, "estimated_change_at_a_relaxed_volume_eV": {"barrier": 0.02}}}, {"hop": 2, "cell": 1, "between_sites_of": "W", "barrier_eV": {"r²SCAN": 0.68, "PBEsol": 0.4, "RPBE": 0.4}, "end_over_start_eV": {"r²SCAN": -0.27, "PBEsol": -0.4, "RPBE": -0.35}, "substitution_energy_eV": {"r²SCAN": 2.38, "PBEsol": 2.21, "RPBE": 2.3}, "binding_to_the_vacancy_eV": {"r²SCAN": 0.78, "PBEsol": 0.26, "RPBE": 0.4}, "activation_over_the_host's_own_atom_eV": {"r²SCAN": -2.42, "PBEsol": -2.29, "RPBE": -2.23}, "barrier_of_the_host's_own_atom_eV": {"r²SCAN": 2.32, "PBEsol": 2.43, "RPBE": 2.23}, "vacancy's_formation_energy_with_no_guest_eV": {"r²SCAN": 2.34, "PBEsol": 2.19, "RPBE": 1.98}, "log10_of_the_hop's_rate_per_s": {"100 °C": {"r²SCAN": 3.7, "PBEsol": 7.4, "RPBE": 7.5, "spread": 3.8}, "400 °C": {"r²SCAN": 8.0, "PBEsol": 10.1, "RPBE": 10.1, "spread": 2.1}}, "in_r²SCAN": {"with_no_vacancy": {"distance_from_the_site_Å": 0.3, "neighbours": {"Si": {"count": 6, "shortest_Å": 2.62, "mean_Å": 2.78}, "W": {"count": 5, "shortest_Å": 2.75, "mean_Å": 2.94}}, "charge_e": 0.41, "volume_Å³": 15.4, "moment_μB": 0.0}, "at_the_start": {"neighbours": {"Si": {"count": 4, "shortest_Å": 2.63, "mean_Å": 2.71}, "W": {"count": 4, "shortest_Å": 2.78, "mean_Å": 2.98}}, "charge_e": 0.46, "volume_Å³": 16.8, "moment_μB": 0.0, "atoms_near": "Si -1.42 -1.14 -1.89; Si -0.07 -1.35 2.27; Si -0.61 2.20 -1.37; W 2.28 -1.17 1.09; Si 2.03 -1.62 -1.32; W 1.04 1.24 2.43; Si -2.74 -1.03 0.64; Si 1.93 1.55 -1.70; Si -1.04 2.55 1.21; W -2.76 1.21 -0.41; Si 1.45 2.76 0.30; W -1.95 0.48 2.47"}, "at_the_top": {"neighbours": {"Si": {"count": 4, "shortest_Å": 2.49, "mean_Å": 2.63}, "W": {"count": 4, "shortest_Å": 2.75, "mean_Å": 3.22}}, "charge_e": 0.43, "volume_Å³": 18.8, "moment_μB": 0.0, "atoms_near": "Si -1.27 0.64 -2.04; Si 0.25 -0.46 2.50; Si -2.64 -0.21 0.64; Si 2.21 -0.87 -1.37; W 2.47 -0.47 1.12; Si -0.44 2.93 -1.29; W -1.81 1.24 2.55; W 1.22 1.96 2.46; W -2.67 2.07 -0.38; Si 2.03 2.22 -1.65; Si 0.75 -1.41 -3.10; Si -0.85 3.23 1.23; Si -2.81 -1.93 -1.03"}, "moving_most_across_the_top": "the guest", "at_the_end": {"neighbours": {"Si": {"count": 7, "shortest_Å": 2.69, "mean_Å": 2.81}, "W": {"count": 1, "shortest_Å": 3.02, "mean_Å": 3.02}}, "charge_e": 0.45, "volume_Å³": 17.6, "moment_μB": 0.0}, "jump_Å": 2.48, "neighbours_left_behind": 4, "other_atoms_that_moved_over_1_Å": [], "band": [[0.0, 0.0], [0.0, 0.13], [0.0, 0.33], [0.3, 0.45], [0.8], [1.1, 0.5], [1.7, 0.16], [2.2, -0.2], [2.4, -0.27], [2.4, -0.28], [2.5, -0.31]], "other_bands'_tops_eV": ["0.56"], "moved_with_spin": false, "rise_in_the_cell's_pressure_from_start_to_top_GPa": -0.21, "estimated_change_at_a_relaxed_volume_eV": {"barrier": 0.01}}, "notes_on_the_results": {"doubts": ["At the end, a host atom lies over 1 Å from its place in the hop of the host's own atom."]}}, {"hop": 3, "cell": 2, "between_sites_of": "W", "no_barrier": "From both sites the guest relaxed to within 1 Å of one place, so it makes no hop between them.", "doubts": ["Some of these results are doubtful; see the notes after them."], "substitution_energy_eV": {"r²SCAN": 1.24, "PBEsol": 1.36, "RPBE": 1.39}, "binding_to_the_vacancy_eV": {"r²SCAN": 0.5, "PBEsol": 0.58, "RPBE": 0.52}, "barrier_of_the_host's_own_atom_eV": {"r²SCAN": 1.42, "PBEsol": 1.6, "RPBE": 1.46}, "vacancy's_formation_energy_with_no_guest_eV": {"PBEsol": 1.51, "RPBE": 1.26}, "in_r²SCAN": {"with_no_vacancy": {"distance_from_the_site_Å": 0.8, "neighbours": {"Si": {"count": 6, "shortest_Å": 2.73, "mean_Å": 2.78}, "W": {"count": 3, "shortest_Å": 2.71, "mean_Å": 2.95}}, "charge_e": 0.43, "volume_Å³": 17.4, "moment_μB": 0.0}, "at_the_start": {"neighbours": {"Si": {"count": 6, "shortest_Å": 2.6, "mean_Å": 2.79}, "W": {"count": 2, "shortest_Å": 2.88, "mean_Å": 3.02}}, "charge_e": 0.47, "volume_Å³": 19.1, "moment_μB": 0.0, "atoms_near": "Si 0.29 0.20 -2.57; Si -0.97 -2.47 0.58; Si -0.58 0.08 2.66; Si -1.13 2.56 0.44; W 0.99 2.09 1.71; Si -2.79 0.48 -0.67; Si 2.71 0.47 1.03; W -2.71 -0.68 1.47"}}, "notes_on_the_results": {"doubts": ["At the start, a host atom lies over 1 Å from its place in the hop of the host's own atom."]}}, {"hop": 4, "cell": 3, "between_sites_of": "W", "left_the_site": "With no vacancy beside it, the guest slid 1.2 Å off the site.", "no_binding": "Beside the vacancy the guest led to an arrangement that is lower for the host's own atom too, and that gain would count as binding.", "doubts": ["At the start, the guest lies over 1 Å from its place in the hop of the host's own atom."], "barrier_eV": {"r²SCAN": 1.18, "RPBE": 1.14}, "end_over_start_eV": {"r²SCAN": 0.79, "PBEsol": 0.86, "RPBE": 0.89}, "substitution_energy_eV": {"r²SCAN": 2.85, "PBEsol": 2.67, "RPBE": 2.71}, "barrier_of_the_host's_own_atom_eV": {"r²SCAN": 2.56, "PBEsol": 2.48, "RPBE": 2.4}, "vacancy's_formation_energy_with_no_guest_eV": {"r²SCAN": 1.39, "PBEsol": 1.53, "RPBE": 1.28}, "log10_of_the_hop's_rate_per_s": {"100 °C": {"r²SCAN": -3.0, "PBEsol": -3.2, "RPBE": -2.5, "spread": 0.7}, "400 °C": {"r²SCAN": 4.3, "PBEsol": 4.3, "RPBE": 4.6, "spread": 0.3}}, "in_r²SCAN": {"with_no_vacancy": {"distance_from_the_site_Å": 1.2, "neighbours": {"Si": {"count": 4, "shortest_Å": 2.62, "mean_Å": 2.77}, "W": {"count": 3, "shortest_Å": 2.63, "mean_Å": 2.86}}, "charge_e": 0.45, "volume_Å³": 16.8, "moment_μB": 0.0}, "at_the_start": {"neighbours": {"Si": {"count": 3, "shortest_Å": 2.55, "mean_Å": 2.62}, "W": {"count": 2, "shortest_Å": 2.8, "mean_Å": 3.07}}, "charge_e": 0.45, "volume_Å³": 18.2, "moment_μB": 0.0, "atoms_near": "Si -1.75 -0.42 1.81; Si -0.13 2.40 -0.94; Si 1.55 -0.01 2.25; W -0.41 -1.74 -2.15; Si 0.93 -2.83 -0.31; Si 2.48 1.05 -1.43; Si -0.26 0.70 -3.01; Si 2.02 -1.16 -2.17; Si -2.79 -1.12 -1.14; W -3.17 1.06 0.12; Si 2.81 -1.72 0.87; Si -2.37 1.33 -2.24"}, "at_the_top": {"neighbours": {"Si": {"count": 6, "shortest_Å": 2.49, "mean_Å": 2.68}, "W": {"count": 1, "shortest_Å": 2.85, "mean_Å": 2.85}}, "volume_Å³": 16.6, "moment_μB": 0.0, "atoms_near": "Si 1.60 -1.41 1.29; Si -0.41 1.09 -2.31; Si -1.98 -1.77 0.20; Si 2.24 0.90 1.21; Si -1.32 -1.29 -1.99; W 1.89 1.80 -1.16; Si -2.50 0.23 1.43; Si -0.39 2.96 -0.59; Si -0.56 1.10 2.88; Si -0.49 -1.45 2.81; Si 2.22 -0.31 -2.55; Si -2.72 2.12 -0.10"}, "moving_most_across_the_top": "the guest", "at_the_end": {"neighbours": {"Si": {"count": 6, "shortest_Å": 2.58, "mean_Å": 2.65}, "W": {"count": 2, "shortest_Å": 2.9, "mean_Å": 2.92}}, "charge_e": 0.52, "volume_Å³": 15.4, "moment_μB": 0.0}, "jump_Å": 2.66, "neighbours_left_behind": 3, "other_atoms_that_moved_over_1_Å": ["Si 2.4"], "band": [[0.0, 0.0], [0.3, 0.28], [1.0, 0.44], [1.2, 0.42], [1.4, 0.22], [1.3, 0.66], [1.4, 0.34], [1.1, 0.66], [1.8, 1.21], [2.5, 1.07], [2.7, 0.94]], "moved_with_spin": false, "rise_in_the_cell's_pressure_from_start_to_top_GPa": 0.57, "estimated_change_at_a_relaxed_volume_eV": {"barrier": -0.02}}}], "run_times": ["r²SCAN relaxations and elastic bands in our DFT code, for a hop into a vacancy, 4 runs (107 atoms): 31 to 55 s each on one H200.", "searches for lower electronic states, and single points in r²SCAN, PBEsol and RPBE, in our DFT code, 6 runs (107 to 108 atoms): 21 to 77 s each on one H200.", "a search for paths on the learned potential PET-MAD-S 1.6, 4 runs (107 atoms): 470 to 598 s each on 4 vCPUs (Intel Xeon).", "r²SCAN relaxations and elastic bands in our DFT code, for a hop into a vacancy, 4 runs (107 atoms): 18 to 43 s each on one H100.", "searches for lower electronic states, and single points in r²SCAN, PBEsol and RPBE, in our DFT code, 9 runs (107 to 108 atoms): 25 to 72 s each on one H100.", "r²SCAN relaxations in our DFT code, of a guest on the host's site, 4 runs (108 atoms): 369 to 733 s each on 8 vCPUs (Intel Xeon).", "r²SCAN relaxation of an element's crystal in our DFT code, 2 runs (1 atoms): 9 to 19 s each on 8 vCPUs (AMD EPYC).", "PBEsol relaxation of an element's crystal in our DFT code, 2 runs (1 atoms): 7 to 16 s each on 8 vCPUs (AMD EPYC).", "RPBE relaxation of an element's crystal in our DFT code, 2 runs (1 atoms): 8 to 20 s each on 8 vCPUs (AMD EPYC)."]}